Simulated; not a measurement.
{"material": "rutile TiO₂ with 1 Sc for Ti and 1 V for Ti in 16 formula units, in the lowest arrangement found, stress-free", "wanted": "its permittivity, soft modes and gap, as a capacitor's dielectric", "series": ["rutile TiO₂ with 1 M for Ti and 1 V for Ti in 16 formula units, in the lowest arrangement found, stress-free: M changes", "rutile TiO₂ with 1 Sc for Ti in 16 formula units, made neutral, in the lowest arrangement found, stress-free: what makes it neutral changes", "rutile TiO₂ with 1 Sc for Ti and 1 M for Ti in 16 formula units, in the lowest arrangement found, stress-free: M changes", "rutile TiO₂ with n times 1 Sc for Ti and 1 V for Ti, in the lowest arrangement found, stress-free: the share changes"], "method": "Plane-wave PAW DFT in VASP 6.6.1 (a patched build, r10), at 0 K and without spin, in a neutral periodic cell, Ti₁₄ScVO₃₂. It has a cutoff of 600 eV, mostly the GW potentials, a correction for Pulay stress, and 8 k-points, moved a quarter of a step off Γ. The learned potential PET-MAD relaxed all 6 distinct arrangements of the added and missing atoms. It then searched for distortions from 190 shaken starts, and PBEsol relaxed its lowest 6 minima and went on from the lowest. The arrangements had two searches, of which the second and longer favoured symmetric ones, and replaced the first only if PBEsol put it 3 meV per formula unit lower. Each functional relaxed the atoms and the lattice itself, and went on downhill wherever a vibration at Γ was unstable, alone or with a strain, whose stiffness was taken from the learned potential. So only distortions with this cell's period were tried. Force constants are by central differences: along all 141 directions in PBEsol, and along the soft and polar ones (19 in r²SCAN+rVV10 and 22 in the LDA) in the others, with PBEsol's between the rest. Optical permittivities and Born charges are by perturbation theory, which VASP doesn't have for meta-GGAs. So each permittivity that is labelled r²SCAN+rVV10 has that functional's structure and forces, but PBEsol's optical part and Born charges on that structure. For fields of 1 MV/cm, the atoms are relaxed at fixed strain under the field's forces on their zero-field Born charges, with the symmetry that the field leaves. Gaps are on a finer mesh through Γ. A hybrid's is for the r²SCAN+rVV10 structure, as PBEsol's gap there plus the hybrid's change from it on a coarse mesh. The dielectric-dependent hybrid is PBE0 with its share of exact exchange set to 1 over PBEsol's mean optical permittivity there.", "definitions": "Permittivities are relative and at fixed strain, for one domain with classical ions at 0 K, and have no part from moving walls, hopping defects or carriers. a, b and c are the conventional axes of the ideal rutile structure, as this cell deforms them. Where it shears them, values along a, b and c are along the three perpendicular directions that lie nearest to them. A mean is a third of the trace. A numerical range is for every force constant being 0.1 eV/Å² stiffer or softer, and a permittivity is given as over a value where a direction that carries a dipole is too flat to resolve. The permittivity between two fields is the change in electric displacement over the change in field, each applied to the relaxed cell. An axis's soft mode is the lowest transverse vibration that gives at least a tenth of the ions' permittivity along it, or else the one that gives most. Where several give about a tenth, a slight change in the forces can change which that is. A negative frequency is an imaginary one. A polar distortion is one that allows a polarisation which the ions on their ideal sites wouldn't, and may be only a dopant's off-centring. Shifts are from the nearest ideal sites, less the anions' mean shift. Their polarisation has no part from the electrons, and includes that of the atoms that move around a dopant or vacancy, which isn't ferroelectricity. Space groups hold within 0.012 Å, and coordinations are Hoppe's effective ones. A cell's framework is the bonds of the cations on Ti's sites, up to 1.3 times each one's mean length. The cell counts as its phase while it keeps most of the ideal framework's bonds, gains few others, and keeps roughly its shape, so it may be tilted, distorted, or rebuilt around a dopant.", "known_errors": ["Against measurements, where the first method is judged by marks that were set beforehand. In these checks alone, a cell with any polar distortion counts as having a 1/ε of 0, since none of the measured crystals is ferroelectric.", "1/ε of rutile, anatase, SnO₂ and GeO₂ at room temperature, in r²SCAN+rVV10, PBEsol and the LDA: 7 values are off by a mean 27%, 31% and 21%, or with signs −23%, −31% and −19% (mark 20%). That misses.", "1/ε of rutile, titanates and BaZrO₃ under 50 K, in r²SCAN+rVV10, PBEsol and the LDA: 6 values are off by a mean 32%, 49% and 31%, or with signs −27%, −49% and −2.7% (mark 20%). That misses.", "1/ε between undoped oxides or their axes, in r²SCAN+rVV10, PBEsol and the LDA: 20 changes are off by 23%, 24% and 26% of their mean size (mark 50%); the sign is right in 20, 20 and 20 of 20 (mark 80%). That passes. Scored again afterwards, with each polar cell's own permittivity: 20 changes are off by 24%, 26% and 26% of their mean size; the sign is right in 20, 19 and 20 of 20.", "1/ε with doping or alloying, in rutile, perovskites and MgO, where Al in rutile has only a sign, in r²SCAN+rVV10, PBEsol and the LDA: 7 changes are off by 132%, 122% and 136% of their mean size (mark 50%); the sign is right in 8, 5 and 7 of 10 (mark 80%). That misses. Scored again afterwards, with each polar cell's own permittivity: 7 changes are off by 62%, 72% and 63% of their mean size; the sign is right in 8, 6 and 7 of 10.", "SrTiO₃'s permittivity between ±1 MV/cm at room temperature, from a fit that is probably extrapolated, and which of two directions in rutile a field lowers more, in r²SCAN+rVV10, PBEsol and the LDA: 1 value is off by 39%, 54% and 17%, or with signs 39%, 54% and 17% (mark 30%); the sign is right in 1, 1 and 1 of 1 (mark 100%). That misses.", "Undoped oxides' soft modes at room temperature, in r²SCAN+rVV10, PBEsol and the LDA: 11 values are off by a mean 17%, 27% and 15%, or with signs −14%, −27% and −9% (mark 15%). That misses.", "Undoped oxides' lattice constants at room temperature, in r²SCAN+rVV10, PBEsol and the LDA: 12 values are off by a mean 0.2%, 0.3% and 1.2%, or with signs −0.2%, −0.3% and −1.2% (mark 0.5%). That passes.", "Undoped oxides' optical permittivity, which for the first method is PBEsol's on its structure, in r²SCAN+rVV10, PBEsol and the LDA: 7 values are off by a mean 15%, 16% and 15%, or with signs 15%, 16% and 15% (mark 10%). That misses.", "Undoped oxides' gaps, mostly optical ones, in HSE06, the dielectric-dependent hybrid, r²SCAN+rVV10, PBEsol and the LDA: 18 values are off by a mean 8%, 6%, 29%, 42% and 40%, or with signs −2.6%, 3.0%, −29%, −42% and −40% (mark 10%); 11 changes are off by 38%, 20%, 38%, 48% and 43% of their mean size (mark 50%); the sign is right in 10, 11, 10, 9 and 10 of 11 (mark 80%). That passes.", "Undoped rutile TiO₂ is much too soft here. Its permittivity in r²SCAN+rVV10 is about 270 along a and 440 along c, against a measured 90 and 167 at room temperature, and 115 and 251 at 4 K (Samara and Peercy). So it probably turns polar too readily with strain or dopants. In PBEsol even the stress-free crystal distorts, by its vibration at (½, ½, ¼), which the real one doesn't.", "A ferroelectric cell's permittivity is that of one frozen domain. So a dopant or strain that makes it more polar can lower it here, and yet raise it at room temperature, by bringing the Curie point nearer. No such permittivity has a check against measurements.", "A finer k-mesh moved a soft mode's force constant by up to 0.1 eV/Å² in rutile, anatase and SrTiO₃, which is about 3% of a permittivity of 100, and 30% of one of 1,000. Equivalent axes can differ by as much. Four cases were repeated whole on finer meshes, which moved their gaps by under 1%.", "In the first 63 repeats in Quantum ESPRESSO, with other potentials, PBEsol's 1/ε differed by a median 3%. Soft crystals differed more: KTaO₃'s permittivity was about 330 here and 2,500 there, and BaO's 109 and 75.", "A doped cell is one arrangement, and not an average over them. So the arrangement, and the cell's shape, can decide the sign of a change, and of a trend with the share.", "The learned potential slightly favours polar forms. Of the first 135 cells that were searched again from another seed, two ended lower, by 1 and 4 meV per formula unit. "], "doubts": ["Some of these results are doubtful; see the notes after them."], "static_permittivity_along_a_b_c": {"r²SCAN+rVV10": [217, 217, 254], "PBEsol": [260, 260, 425], "LDA": [159, 159, 218]}, "mean_static_permittivity": {"r²SCAN+rVV10": 229, "PBEsol": 315, "LDA": 179}, "principal_static_permittivities": {"r²SCAN+rVV10": [189, 245, 254], "PBEsol": [249, 250, 446], "LDA": [157, 159, 220]}, "optical_permittivity_along_a_b_c": {"PBEsol on the r²SCAN+rVV10 structure": [7.19, 7.19, 8.48], "PBEsol": [7.12, 7.12, 8.45], "LDA": [7.31, 7.31, 8.61]}, "along c (the most polarisable axis in PBEsol)": {"static_permittivity's_numerical_range": {"r²SCAN+rVV10": [237, 274], "PBEsol": [373, 500], "LDA": [208, 230]}, "permittivity_between_fields_of_±1_MV_per_cm": {"r²SCAN+rVV10": 208, "PBEsol": 272, "LDA": 196}, "polarisation_gained_in_each_field_uC_per_cm2": {"r²SCAN+rVV10": [16.99, 19.62], "PBEsol": [20.11, 27.87], "LDA": [16.51, 18.02]}, "energy_stored_in_each_field_J_per_cm3": {"r²SCAN+rVV10": [7.72, 9.03], "PBEsol": [8.5, 11.02], "LDA": [7.79, 8.64]}}, "soft_mode_along_a_b_c_per_cm": {"r²SCAN+rVV10": [57, 57, 76], "PBEsol": [53, 53, 53], "LDA": [70, 70, 93]}, "its_share_of_the_ions'_permittivity": {"r²SCAN+rVV10": [0.33, 0.33, 0.22], "PBEsol": [0.28, 0.28, 0.25], "LDA": [0.17, 0.17, 0.17]}, "the_cell's_lowest_and_highest_optical_vibration_per_cm": {"PBEsol": [53, 817]}, "gap_eV": {"r²SCAN+rVV10": 1.98, "PBEsol": 1.73, "LDA": 1.66, "HSE06": 3.09, "dielectric-dependent hybrid": 2.8}, "dielectric-dependent_hybrid's_share_of_exact_exchange": 0.131, "space_group": {"r²SCAN+rVV10": "Cm, with a polar distortion", "PBEsol": "Cm, with a polar distortion", "LDA": "Cm, with a polar distortion"}, "a_b_c_A": {"r²SCAN+rVV10": [4.596, 4.596, 2.96], "PBEsol": [4.604, 4.604, 2.949], "LDA": [4.561, 4.561, 2.927]}, "angles_deg": {"r²SCAN+rVV10": [90.0, 90.0, 89.8], "PBEsol": [90.0, 90.0, 89.8], "LDA": [90.0, 90.0, 89.8]}, "volume_per_formula_unit_A3": {"r²SCAN+rVV10": 31.26, "PBEsol": 31.26, "LDA": 30.44}, "mean_polar_shift_of_Ti_along_a_b_c_A": {"r²SCAN+rVV10": [0.008, 0.008, 0.018], "PBEsol": [0.003, 0.003, 0.026], "LDA": [0.011, 0.011, 0.014]}, "polarisation_of_the_ions'_shifts_by_formal_charges_uC_per_cm2": {"r²SCAN+rVV10": 6.9, "PBEsol": 7.1, "LDA": 6.8}, "what_explains_them_in_r²SCAN+rVV10": {"by_element": {"Ti": {"mean_bond_A": 1.951, "shortest_bond_A": 1.845, "coordination": 5.9, "largest_shift_A": 0.14, "mean_PBEsol_born_charge_along_a_b_c_e": [6.15, 6.15, 7.46]}, "V": {"mean_bond_A": 1.814, "shortest_bond_A": 1.754, "coordination": 4.8, "largest_shift_A": 0.2, "mean_PBEsol_born_charge_along_a_b_c_e": [6.35, 6.35, 6.68]}, "Sc": {"mean_bond_A": 2.07, "shortest_bond_A": 2.039, "coordination": 6.0, "largest_shift_A": 0.04, "mean_PBEsol_born_charge_along_a_b_c_e": [4.1, 4.1, 5.61]}, "O": {"largest_shift_A": 0.2, "mean_PBEsol_born_charge_along_a_b_c_e": [-3.02, -3.02, -3.65]}}, "framework's_bonds": {"ideal": 96, "lost": 0, "new": 0}, "valence_edge": {"over_the_mean_potential_at_the_oxygen_cores_eV": 122.78, "elements'_shares": {"O": 0.97}}, "conduction_edge": {"over_the_mean_potential_at_the_oxygen_cores_eV": 124.77, "elements'_shares": {"V": 0.63, "Ti": 0.21, "O": 0.15}}}, "changes": {"from": "rutile TiO₂, stress-free", "1000 over the mean static permittivity": {"r²SCAN+rVV10": 1.3, "PBEsol": 1.1, "LDA": 1.5, "methods_agree_on_the_sign": "yes"}, "the permittivity between fields of ±1 MV/cm along the most polarisable axis": {"r²SCAN+rVV10": -96.0, "PBEsol": -143.0, "LDA": -76.0, "methods_agree_on_the_sign": "yes"}, "the gap, in eV": {"r²SCAN+rVV10": -0.23, "PBEsol": -0.14, "LDA": -0.18, "HSE06": -0.31, "dielectric-dependent hybrid": -0.2, "methods_agree_on_the_sign": "yes"}}, "r²SCAN+rVV10_structure": {"cell_A": [[4.603, 4.603, 5.919], [4.604, 4.604, -5.921], [-4.588, 4.589, -5.92]], "fractional_positions": {"Ti": "0.1162 0.3804 0.9855; 0.9979 0.9977 0.0000; 0.3770 0.1187 0.0048; 0.1215 0.8816 0.5000; 0.0145 0.4968 0.5000; 0.3749 0.6343 0.5000; 0.6400 0.3761 0.5000; 0.8787 0.1242 0.5000; 0.2481 0.7472 0.0005; 0.6307 0.8659 0.0145; 0.4979 0.4977 0.0000; 0.8722 0.6235 0.9952; 0.7477 0.2476 0.9995; 0.7496 0.7484 0.5000", "V": "0.2691 0.2579 0.5000", "Sc": "0.5019 0.0025 0.5000", "O": "0.0960 0.0964 0.5000; 0.2244 0.2749 0.6936; 0.4546 0.0454 0.6948; 0.0308 0.4686 0.3064; 0.0971 0.5981 0.9989; 0.2599 0.2402 0.3052; 0.1545 0.1496 0.0064; 0.3488 0.3438 0.0069; 0.5982 0.0970 0.0011; 0.0276 0.9735 0.8055; 0.2758 0.7205 0.8053; 0.1514 0.6502 0.5000; 0.3420 0.8445 0.5000; 0.5243 0.4716 0.8040; 0.2204 0.7755 0.1960; 0.3966 0.3997 0.5000; 0.5950 0.5971 0.5000; 0.7769 0.2244 0.8039; 0.4730 0.5283 0.1961; 0.6570 0.1605 0.5000; 0.8512 0.3497 0.5000; 0.7221 0.2790 0.1945; 0.9705 0.0258 0.1947; 0.7336 0.7652 0.7004; 0.9746 0.5237 0.6961; 0.5332 0.9656 0.2996; 0.4014 0.9009 0.0004; 0.7785 0.7199 0.3039; 0.6481 0.6559 0.9936; 0.8419 0.8507 0.9931; 0.9010 0.4012 0.9996; 0.9014 0.9020 0.5000"}}, "notes_on_the_results": {"doubts": ["In r²SCAN+rVV10, PBEsol and the LDA the cell is polar, so its permittivity may be a frozen ferroelectric's, and far from that at room temperature."]}, "run_times": ["a search with the learned potential PET-MAD, 3 runs (48 atoms): 186 to 366 s each on 16 vCPUs (AMD EPYC, Intel Xeon).", "a search with the learned potential PET-MAD, 3 runs (48 atoms): 204 to 386 s each on 32 vCPUs (AMD EPYC, Intel Xeon).", "PBEsol relaxation in VASP, 21 runs (48 atoms): 122 to 1,106 s each on 32 vCPUs (AMD EPYC, Intel Xeon).", "PBEsol forces on displaced atoms in VASP, 25 runs (48 atoms): 1,008 to 3,169 s each on 32 vCPUs (AMD EPYC, Intel Xeon).", "r²SCAN+rVV10 relaxation in VASP, 5 runs (48 atoms): 498 to 2,243 s each on 32 vCPUs (AMD EPYC).", "PBEsol permittivity and Born charges by perturbation theory in VASP, 3 runs (48 atoms): 1,425 to 8,273 s each on 32 vCPUs (AMD EPYC, Intel Xeon).", "r²SCAN+rVV10 forces on displaced atoms in VASP, 15 runs (48 atoms): 788 to 2,467 s each on 32 vCPUs (AMD EPYC, Intel Xeon).", "r²SCAN+rVV10 relaxation under constant forces in VASP, 4 runs (48 atoms): 2,031 to 2,709 s each on 32 vCPUs (AMD EPYC, Intel Xeon).", "r²SCAN+rVV10 levels on a fine mesh in VASP (48 atoms): 1,511 s on 32 vCPUs (AMD EPYC).", "PBEsol relaxation under constant forces in VASP, 3 runs (48 atoms): 718 to 1,303 s each on 32 vCPUs (AMD EPYC, Intel Xeon).", "PBEsol levels on a fine mesh in VASP, 4 runs (48 atoms): 1,008 to 1,140 s each on 32 vCPUs (AMD EPYC).", "LDA relaxation in VASP, 3 runs (48 atoms): 188 to 1,152 s each on 32 vCPUs (AMD EPYC).", "LDA forces on displaced atoms in VASP, 8 runs (48 atoms): 227 to 1,987 s each on 32 vCPUs (AMD EPYC, Intel Xeon).", "LDA permittivity and Born charges by perturbation theory in VASP (48 atoms): 3,860 s on 32 vCPUs (AMD EPYC).", "LDA relaxation under constant forces in VASP, 2 runs (48 atoms): 746 to 776 s each on 32 vCPUs (AMD EPYC).", "LDA levels on a fine mesh in VASP (48 atoms): 962 s on 32 vCPUs (AMD EPYC).", "HSE06 single point in VASP, 3 runs (48 atoms): 1,244 to 1,648 s each on 32 vCPUs (AMD EPYC, Intel Xeon).", "dielectric-dependent hybrid single point in VASP (48 atoms): 1,687 s on 32 vCPUs (AMD EPYC)."]}